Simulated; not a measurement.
{"formula": "MnSb4S7", "space_group": "C2/m", "property": "band gap", "method": {"name": "HSE06, without phonons or spin–orbit coupling, but for the values that name the coupling", "program": "dft", "known_error": "In our tests on eight chalcogenides of divalent manganese, HSE06 missed the measured gap by 0.3 eV on average, and was about 1 eV too narrow in the one oxide."}, "notes": ["Whether the gap is direct is judged in the zone of the magnetic cell, which is twice as large as the crystal's primitive cell and folds its bands.", "That is with the moments along c, and is only an estimate, since a magnet's band edges may be other states in the two methods.", "The remaining notes are on the crystal's structure and ground state.", "A non-collinear magnetic order, of which none was calculated, may be lower.", "r²SCAN+rVV10 can choose the wrong magnetic order, or give one to a crystal that really has none."], "structure": {"cell": {"a": 12.664, "b": 3.867, "c": 11.954, "beta": 104.56}, "sites": [["Mn", "2a", 0, 0, 0], ["Sb", "4i", 0.1232, 0, 0.4339], ["Sb", "4i", 0.3255, 0, 0.1546], ["S", "2d", 0, 0.5, 0.5], ["S", "4i", 0.0314, 0, 0.8047], ["S", "4i", 0.2545, 0, 0.6334], ["S", "4i", 0.3513, 0, 0.9545]], "relaxed_in": "r²SCAN+rVV10", "starting_structure": "a calculated one, made by putting other elements into a structure from the Materials Project or the Crystallography Open Database and relaxing it with the learned potential PET-OMat"}, "values": {"band_gap_eV": 1.16, "gap_type": "direct", "least_direct_gap_eV": 1.16, "band_gap_with_spin_orbit_eV": 1.04}, "ground_state": {"method": "r²SCAN+rVV10", "program": "dft", "energy_above_hull_meV_per_atom": 21, "band_gap_eV": 0.78, "band_gap_with_spin_orbit_eV": 0.66, "magnetic_order": "antiferromagnetic"}, "notes_on_the_results": {"notes": ["The gap with spin–orbit coupling is HSE06's, less the 0.12 eV that the coupling takes from the gap in r²SCAN+rVV10 on this structure."]}, "run_times": {"this_property": ["HSE06 single point with band energies (24 atoms, 18 k-points, bands at 10 k-points, spin-polarised): 81 s on 32 vCPUs (AMD EPYC).", "PBEsol+U single point (24 atoms, 6 k-points, spin-polarised): 9 s on 4 vCPUs (AMD EPYC).", "HSE06 single point (24 atoms, 18 k-points, spin-polarised): 4.7 min on 32 vCPUs (AMD EPYC).", "Together these used 3.3 vCPU-hours."]}}